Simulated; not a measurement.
{"formula": "Pd12SnBi3", "space_group": "P4/mmm", "property": "Bader charges", "method": {"name": "r²SCAN, with Bader's analysis of the density", "program": "our DFT code", "known_error": "In our tests on over 100 crystals, our DFT code's and VASP's mean charges of an element differed by 0.01 e in the median, and by about 0.3 e at most, in perchlorates, where our DFT code's match a calculation with all the electrons."}, "notes": ["A Bader charge is not an oxidation state: in a salt it's usually smaller, and in an alloy it also counts how the atoms share the space.", "Our own script averages the atoms' charges, and gives any maximum of the density on a bond between two like atoms of a non-metal or metalloid to those atoms.", "Electrons between the atoms, as in an electride, count as an atom's unless the density has a maximum there.", "The values leave out spin–orbit coupling."], "values": {"mean_charges_e": {"Pd": -0.23, "Sn": 0.86, "Bi": 0.65}, "mean_basin_volumes_Å3": {"Pd": 16.6, "Sn": 15.7, "Bi": 18.9}}, "structure": {"cell": {"a": 4.08, "c": 16.282}, "sites": [["Pd", "1a", 0, 0, 0], ["Pd", "1b", 0, 0, 0.5], ["Pd", "2g", 0, 0, 0.2471], ["Pd", "4i", 0, 0.5, 0.1188], ["Pd", "4i", 0, 0.5, 0.3734], ["Sn", "1c", 0.5, 0.5, 0], ["Bi", "1d", 0.5, 0.5, 0.5], ["Bi", "2h", 0.5, 0.5, 0.2461]], "relaxed_in": "r²SCAN", "starting_structure": "a calculated one from the Alexandria database"}, "ground_state": {"method": "r²SCAN", "program": "our DFT code", "energy_above_hull_meV_per_atom": 21, "magnetic_order": "none"}, "run_times": {"this_property": ["Our DFT code, r²SCAN single point with Bader charges (16 atoms, 768 k-points): 27 s on 16 vCPUs (Intel Xeon)."]}}